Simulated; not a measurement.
{"formula": "Sc5Ni9Si7", "space_group": "P-6", "property": "electric field gradients and quadrupole couplings", "method": {"name": "r²SCAN", "program": "our DFT code", "known_error": "In our tests on 74 crystals, 83 quadrupole couplings of various elements lay typically 10% from the measured ones, and within 25% four times in five, though small ones can be far off."}, "notes": ["The gradients are for atoms at rest. Vzz is the tensor's principal value of largest size. A coupling is the size of eQVzz/h, for the isotope's tabulated quadrupole moment Q (Stone, IAEA, INDC(NDS)-0833, 2021). A site's number counts its element's sites in the structure's order."], "caution": "Some of these results are doubtful; see the notes after them.", "values": {"sites": {"Sc1": {"Vzz_1e21_V_per_m2": 0.06, "asymmetry": 0.0, "Vzz_axis": "along c", "isotope": "45Sc", "quadrupole_coupling_size_MHz": 0.314, "highest_NQR_line_MHz": 0.067}, "Sc2": {"Vzz_1e21_V_per_m2": -0.74, "asymmetry": 0.0, "Vzz_axis": "along c", "isotope": "45Sc", "quadrupole_coupling_size_MHz": 3.96, "highest_NQR_line_MHz": 0.848}, "Sc3": {"Vzz_1e21_V_per_m2": 0.7, "asymmetry": 0.44, "Vzz_axis": "at right angles to c", "isotope": "45Sc", "quadrupole_coupling_size_MHz": 3.74, "highest_NQR_line_MHz": 0.785}, "Ni1": {"Vzz_1e21_V_per_m2": 3.17, "asymmetry": 0.57, "isotope": "61Ni", "quadrupole_coupling_size_MHz": 12.4, "highest_NQR_line_MHz": 6.53}, "Ni2": {"Vzz_1e21_V_per_m2": 1.08, "asymmetry": 0.9, "isotope": "61Ni", "quadrupole_coupling_size_MHz": 4.21, "highest_NQR_line_MHz": 2.37}, "Ni3": {"Vzz_1e21_V_per_m2": -2.14, "asymmetry": 0.43, "isotope": "61Ni", "quadrupole_coupling_size_MHz": 8.38, "highest_NQR_line_MHz": 4.32}, "Si1": {"Vzz_1e21_V_per_m2": -2.91, "asymmetry": 0.0}, "Si2": {"Vzz_1e21_V_per_m2": 2.1, "asymmetry": 0.49}, "Si3": {"Vzz_1e21_V_per_m2": 1.3, "asymmetry": 0.13}}}, "structure": {"cell": {"a": 9.355, "c": 3.766}, "sites": [["Sc", "1a", 0, 0, 0], ["Sc", "1d", "1/3", "2/3", 0.5], ["Sc", "3j", 0.4351, 0.2127, 0], ["Ni", "3j", 0.1129, 0.7342, 0], ["Ni", "3k", 0.0313, 0.2779, 0.5], ["Ni", "3k", 0.4927, 0.4551, 0.5], ["Si", "1f", "2/3", "1/3", 0.5], ["Si", "3j", 0.0911, 0.4781, 0], ["Si", "3k", 0.2337, 0.2187, 0.5]], "relaxed_in": "r²SCAN", "starting_structure": "a guess, made by putting other elements into another crystal's structure, and relaxing or resizing it with learned potentials"}, "ground_state": {"method": "r²SCAN", "program": "our DFT code", "energy_above_hull_meV_per_atom": 11, "magnetic_order": "none"}, "notes_on_the_results": {"notes": ["At Sc1, a coarser mesh of k-points changes the gradient by 9%.", "The gradient at Ni1, Ni2 and Ni3 is less sure than the known error says. In our repeats of gradients over 0.3 × 10²¹ V/m² that passed our other checks, our DFT code's and VASP's sizes differed by over a quarter at 17 of 48 sites of Ni and 12 of 44 of Ir, against 4% of all others.", "At Ni1, Ni2, Ni3, Si1, Si2 and Si3, a coarser mesh of k-points may change the gradient by up to a quarter, or by 0.04 × 10²¹ V/m² where it is small.", "Where the asymmetry is near 1, Vzz's sign and axis say little."]}, "run_times": {"this_property": ["Our DFT code, r²SCAN single point with electric field gradients, 2 runs (21 atoms): 28 s (351 k-points) and 47 s (833 k-points) on 16 vCPUs (AMD EPYC)."]}}